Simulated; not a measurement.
{"formula": "Sr3PtAg", "space_group": "Cmmm", "property": "orbital make-up of the electronic states", "method": {"name": "r²SCAN, with Löwdin's projections of the states", "program": "our DFT code", "known_error": "In our tests on 61 crystals, our DFT code and VASP agreed within 0.05 eV on a centre and 1 point on a share nine times in ten, but another choice of orbitals often changes a share by 10 to 60% of itself, and typically moves a centre by 0.1 eV, or by 0.3 for an early metal's d and 0.7 for a metal's p."}, "notes": ["Our DFT code projects the states on free atoms' orbitals, made orthogonal by Löwdin's method, and our own script averages over energy, so counts and shares are approximate.", "A shell's centre is the mean energy of the middle 80% of its filled states, over all its element's atoms, and its marks are the means around their 10% and 90% points. Its count includes its share of the bonds, so a formally empty shell has one too.", "Energies are from the Fermi level, and states are counted down to −12 eV. A shell may have gaps between its marks, so its centre is a mean and needn't be a level. Weight in a distant band can pull a mark far out, and the centre too.", "Densities of states are of both spins, and are converged to about 5%, except beside narrow peaks and in dips. Those at the Fermi level are averaged over about 0.1 eV, so beside a steep edge they take in its tail.", "The empty d shell of Sr is projected on for the shares, and not for the counts.", "The d shell of Sr is wide enough to take in part of the neighbours' states, so its weight at the Fermi level can be too high.", "These states are calculated without spin–orbit coupling, which would split Pt 5d."], "caution": "Some of these results are doubtful; see the notes after them.", "structure": {"cell": {"a": 10.762, "b": 15.184, "c": 4.353}, "sites": [["Sr", "4i", 0, 0.3386, 0], ["Sr", "8q", 0.1859, 0.1257, 0.5], ["Pt", "4e", 0.25, 0.25, 0], ["Ag", "2a", 0, 0, 0], ["Ag", "2c", 0.5, 0, 0.5]], "relaxed_in": "r²SCAN", "starting_structure": "a calculated one from the Alexandria database"}, "values": {"filled_shells": {"Pt 5d": {"electrons_per_atom": 9.6, "centre_eV": -2.84, "lower_mark_eV": -3.1, "upper_mark_eV": -2.6}, "Ag 4d": {"electrons_per_atom": 9.9, "centre_eV": -4.65, "lower_mark_eV": -4.8, "upper_mark_eV": -4.5}}, "states_at_the_fermi_level_per_eV_per_atom": 0.28, "mean_states_per_eV_per_atom_in_ranges_from_the_fermi_level": {"−1.5 to 0 eV": 0.4, "−0.3 to 0 eV": 0.55, "0 to 0.3 eV": 0.35, "0 to 1.5 eV": 0.67}, "shares_at_the_fermi_level_percent": {"Sr 4d": 57, "Pt 5d": 2, "Ag 4d": 1, "the rest": 40}, "states_at_the_fermi_level_per_eV_per_atom_of_its_element": {"Sr 4d": 0.26, "Pt 5d": 0.033, "Ag 4d": 0.01}}, "ground_state": {"method": "r²SCAN", "program": "our DFT code", "energy_above_hull_meV_per_atom": 96, "magnetic_order": "none"}, "notes_on_the_results": {"notes": ["Within 1.5 eV of the Fermi level the density of states, per eV and atom and averaged over about 0.1 eV, is highest (1.23) at the upper end of that range. Unaveraged, it is under 0.002, as in a gap or a very light band, from about −1.82 to −1.47 eV.", "The rest of the states lies in shells that aren't named, such as most elements' outer s, or in no orbital, as between the atoms. At the Fermi level it is so large that the named shells are a poor description. Most metals' empty p shells aren't projected on, so their neighbours' counts and shares take in part of that weight."]}, "run_times": {"this_property": ["Our DFT code, r²SCAN single point with density of states, 2 runs (10 atoms, 128 k-points, 960-point k-mesh for the density of states): 32 to 36 s each on 16 vCPUs (Intel Xeon).", "Of these, the runs added for the analysis of the shells (methods run: r²SCAN) used 9.6 vCPU-minutes.", "Of these, the runs added for the analysis of the Fermi level (methods run: r²SCAN) used 8.5 vCPU-minutes.", "A calculation may also rest on runs that weren't added for it."]}}